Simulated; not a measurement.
{"formula": "Sc2Ti2SbAs", "space_group": "I4mm", "property": "Mössbauer parameters", "of": {"nucleus": "121Sb"}, "method": {"name": "r²SCAN", "program": "dft", "known_error": "In our tests its isomer shifts missed 16 measured ones by 0.5 mm/s on average, and its quadrupole couplings missed 83 measured ones of various elements, three of them Sb's, by 10% in the median."}, "notes": ["The parameters are for atoms at rest. Velocities are for the γ ray of 37.13 keV. The coupling is eQVzz, for the ground level's tabulated quadrupole moment Q of −543 mb (Stone, IAEA, INDC(NDS)-0833, 2021).", "The hyperfine field rests on the calculated magnetic order, leaves out its orbital and dipolar parts, and isn't given as a value. At Sb in Pd₂MnSb it was 15% too large (Phys. Rev. C 13, OSTI 7362589).", "The isomer shift is against InSb, from the density at the nucleus by a straight line that is fitted to the measured shifts of 16 sites. In our tests that line put InSb itself at +0.47 mm/s, and not at zero. How well it ranks similar crystals hasn't been tested.", "Spin–orbit coupling is left out, which can move the gradients at and beside Sb. In our tests it moved some heavy elements' by next to nothing, and Bi's in Bi₂Se₃ by over half.", "The gradients are those of the magnetic state, whose order, uneven filling of the orbitals or slight distortion can give a site a gradient or an asymmetry that the structure's symmetry forbids.", "The remaining notes are on the crystal's structure and ground state.", "r²SCAN can give a metal moments that are too large, or that the real one lacks, and can choose the wrong order."], "caution": "The crystal's structure or ground state is in some doubt; see the notes after the results.", "values": {"sites": {"Sb": {"isomer_shift_mm_per_s": 2.13, "quadrupole_coupling_mm_per_s": -2.0, "Vzz_1e21_V_per_m2": 4.56, "asymmetry": 0.12, "Vzz_axis": "along c (towards a neighbouring Sc)", "contact_hyperfine_field_T": null}}}, "structure": {"cell": {"a": 3.936, "c": 15.083}, "sites": [["Sc", "2a", 0, 0, 0], ["Sc", "2a", 0, 0, 0.3526], ["Ti", "4b", 0, 0.5, 0.1659], ["Sb", "2a", 0, 0, 0.8053], ["As", "2a", 0, 0, 0.5385]], "relaxed_in": "r²SCAN", "starting_structure": "a calculated one from the Open Quantum Materials Database"}, "ground_state": {"method": "r²SCAN", "program": "dft", "energy_above_hull_meV_per_atom": 33, "magnetic_order": "antiferromagnetic"}, "notes_on_the_results": {"notes": ["At Sb the calculation gives a contact hyperfine field of size 0.0 to 1.5 T.", "By Löwdin's projections, Sb's valence shell holds 1.51 s and 4.02 p electrons, of which the p orbital along the axis of Vzz holds 1.34 electrons, and the two across it 1.34 each on average. These counts move charge from anions to cations, so they compare only between sites with like neighbours, and to about 0.03 electron. In our tests an imbalance of under 0.2 electron followed the gradient poorly. In a few test crystals an s electron was worth about −19 mm/s of shift, and a p electron +1.", "The remaining notes are on the crystal's structure and ground state.", "In its magnetic order, a distortion shifts atoms by up to 0.03 Å, which is averaged out in the structure that is given."]}, "run_times": {"this_property": ["r²SCAN single point with electric field gradients, 2 runs (24 atoms, spin-polarised): 3.4 min (245 k-points) and 5.8 min (420 k-points) on 16 vCPUs (AMD EPYC).", "r²SCAN single point (24 atoms, 200 k-points, spin-polarised): 3.0 min on 16 vCPUs (AMD EPYC).", "Together these used 3.3 vCPU-hours."]}}